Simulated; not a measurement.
{"formula": "C12H20N2O6", "space_group": "P-1", "property": "relaxed structure and formation energy", "method": {"name": "r²SCAN+rVV10", "program": "dft", "known_error": "On molecular and organic crystals with hydrogen in our tests, none with a Hubbard U, it put 14 formation energies 0.1 eV per atom below their measured enthalpies, and made volumes 5% too small, on average. Its competing phases and elements may have used any of our builds. Put on one zero, their energies agreed within 0.13 meV per atom in nine of ten, but about one magnetic run in fifty ended in another state."}, "notes": ["The hull is built from a list of measured and predicted phases of these elements, in the same method. Most of those were relaxed by a learned potential and then loosely by DFT, which in a few left the potential's cell as it was.", "The formation energy leaves out zero-point energy, which matters with so much hydrogen, and in our tests those of compounds rich in N–H bonds lay 0.06 to 0.19 eV per atom below their measured enthalpies.", "The cohesive energy is relative to free atoms, and not to free molecules.", "An organic compound can lie far above the hull and still keep, since its bonds change only over high barriers.", "The groups are judged by their atoms' distances, and leave out bonds to metals.", "A label such as C1 counts that element's sites, in the structure's order.", "The formation energy is relative to graphite, H₂ molecules, O₂ molecules and N₂ molecules.", "Our list of phases has no other structure of this formula, so none was compared.", "In a crystal of molecules, the gap in r²SCAN+rVV10 was typically 35 to 45% narrower than by G₀W₀ in our tests."], "structure": {"cell": {"a": 5.677, "b": 6.339, "c": 9.747, "alpha": 77.91, "beta": 79.32, "gamma": 70.65}, "sites": [["C", "2i", 0.0186, 0.3382, 0.2438], ["C", "2i", 0.0377, 0.8243, 0.8333], ["C", "2i", 0.1545, 0.1554, 0.0318], ["C", "2i", 0.2276, 0.411, 0.1483], ["C", "2i", 0.4168, 0.924, 0.5129], ["C", "2i", 0.4197, 0.8283, 0.3835], ["H", "2i", 0.0193, 0.9899, 0.7689], ["H", "2i", 0.067, 0.196, 0.9352], ["H", "2i", 0.0772, 0.2627, 0.3483], ["H", "2i", 0.1413, 0.5107, 0.7406], ["H", "2i", 0.2296, 0.7587, 0.8598], ["H", "2i", 0.222, 0.0154, 0.5485], ["H", "2i", 0.2885, -0.0143, 0.0345], ["H", "2i", 0.2833, 0.6382, 0.3152], ["H", "2i", 0.421, 0.3501, 0.9534], ["H", "2i", 0.473, 0.7822, 0.5984], ["O", "2i", 0.2696, 0.6988, 0.4057], ["O", "2i", 0.3308, 0.5444, 0.1721], ["O", "2i", 0.4563, 0.134, 0.7297], ["N", "2i", 0.2853, 0.3172, 0.0323]], "relaxed_in": "r²SCAN+rVV10", "before_relaxation": {"source": "a measured one from the Crystallography Open Database", "space_group": "P-1", "cell": {"a": 5.749, "b": 6.541, "c": 9.903, "alpha": 80.4, "beta": 78.7, "gamma": 71.71}, "sites": [["C", "2i", 0.0254, 0.3454, 0.2433], ["C", "2i", 0.0393, 0.8098, 0.8337], ["C", "2i", 0.1572, 0.1575, 0.0364], ["C", "2i", 0.2269, 0.4175, 0.1475], ["C", "2i", 0.4159, 0.9297, 0.5094], ["C", "2i", 0.4239, 0.8333, 0.3813], ["H", "2i", 0.0326, 0.9495, 0.7754], ["H", "2i", 0.0791, 0.1834, 0.9521], ["H", "2i", 0.0832, 0.2702, 0.3313], ["H", "2i", 0.121, 0.5291, 0.7358], ["H", "2i", 0.2075, 0.7457, 0.8592], ["H", "2i", 0.2437, 0.017, 0.5391], ["H", "2i", 0.2727, 0.009, 0.0426], ["H", "2i", 0.2879, 0.6522, 0.3282], ["H", "2i", 0.3943, 0.3454, 0.9638], ["H", "2i", 0.4629, 0.8111, 0.5843], ["O", "2i", 0.2673, 0.7136, 0.3995], ["O", "2i", 0.3268, 0.551, 0.1681], ["O", "2i", 0.4461, 0.1409, 0.7266], ["N", "2i", 0.2856, 0.3173, 0.0347]]}}, "values": {"formation_energy_eV_per_atom": -0.461, "energy_above_hull_meV_per_atom": 111, "cohesive_energy_eV_per_atom": 4.61, "band_gap_eV": 5.03, "gap_is_direct": false, "least_direct_gap_eV": 5.1, "density_g_per_cm3": 1.49, "volume_Å3_per_atom": 8.03, "magnetic_order": "none", "covalent_groups_of_non_metals_per_formula_unit": {"C4H7NO": 2, "C4H6O4": 1}, "dimensions_of_bonding": 0, "is_polar": false, "nearest_neighbours_Å": {"H–O": 1.01, "H–N": 1.02, "C–H": 1.09, "C–O": 1.22}, "neighbours": {"C1, C2 and C5": "2 H at 1.09 Å (105 to 107° apart) and 2 C at 1.50 to 1.54 Å (C–C–C 105 to 113°)", "C3": "2 H at 1.09 Å (108° apart), 1 N at 1.45 Å and 1 C at 1.54 Å (N–C–C 104°)", "C4": "1 O at 1.25 Å, 1 N at 1.32 Å (O–C–N 124°) and 1 C at 1.50 Å", "C6": "2 O at 1.22 and 1.33 Å (123° apart) and 1 C at 1.50 Å", "H1, H2, H3, H4, H5, H6, H7 and H10": "1 C at 1.09 Å", "H8": "1 O at 1.01 Å, facing 1 O at 1.57 Å (O–H···O 175°)", "H9": "1 N at 1.02 Å, facing 1 O at 1.89 Å (N–H···O 169°)", "O1": "1 H at 1.01 Å and 1 C at 1.33 Å", "O2 and O3": "1 C at 1.22 to 1.25 Å", "N": "1 H at 1.02 Å and 2 C at 1.32 and 1.45 Å (C–N–C 115°)"}, "lowest_mixture_of_other_formulas": [{"formula": "NH3·H2O", "space_group": "Pbca", "share_of_atoms": 0.35, "formation_energy_eV_per_atom": -0.675}, {"formula": "H2O", "space_group": "R-3", "share_of_atoms": 0.3, "formation_energy_eV_per_atom": -1.067, "structure_is_from": "the Materials Project"}, {"formula": "C", "share_of_atoms": 0.287}, {"formula": "CH4", "space_group": "I-43m", "share_of_atoms": 0.062, "formation_energy_eV_per_atom": -0.258, "structure_is_from": "the Materials Project"}], "energy_above_that_mixture_meV_per_atom": 111}, "measured": ["Measured at 120 K: a = 5.749 Å, b = 6.541 Å, c = 9.903 Å, α = 80.40°, β = 78.70° and γ = 71.71° (Crystal Structure Report Archive 466, 2008; COD 1520258). The relaxed volume is 6.8% smaller. In the measured cell, the relaxed fractional coordinates put every atom but H within 0.11 Å of its measured place, and every H within 0.26 Å. A measured place of H is often rough, above all where it was found with X-rays, which hardly see H and put it too near the atom that it is bonded to.", "Measured: volume 8.61 Å³/atom (120 K, diffraction)."], "notes_on_the_results": {"notes": ["DFT reaches this structure both by itself and after a learned potential has taken the relaxation's first steps. No distortion of lower symmetry was looked for, except any that an order of spins or orbitals brings, so the crystal may be unstable against one.", "Its volume ends 7% smaller than in the measured structure from which it began. The calculation leaves out thermal and zero-point expansion.", "The strongest bonds, judged by their lengths, form separate C₄H₆O₄ and C₄H₇ON groups, and the shortest contact between those is H–O at 1.57 Å. Between atoms other than H it is O–O at 2.58 Å.", "No moments survive from a start with parallel spins.", "The band gap is indirect, from a point near k = (−0.2, 0.26, 0.44) to a point near k = (0.32, 0.07, 0.23). The least direct gap lies at the zone-boundary point k = (0.5, 0, 0.5). Here k is in the reciprocal axes of the conventional cell."]}, "run_times": {"relaxation_and_ground_state": ["The learned potential PET-MAD, first guess at the structure, which DFT may not use (40 atoms): 34 s on 4 vCPUs (AMD EPYC).", "r²SCAN+rVV10 single point, 2 runs (40 atoms, spin-polarised): 9 s (32 k-points) and 10 s (24 k-points) on 16 vCPUs (AMD EPYC).", "r²SCAN+rVV10 relaxation, 5 runs (40 atoms): from 7 s (32 k-points, 2 steps) to 20 s (24 k-points, 16 steps) on 16 vCPUs (AMD EPYC), summing to 75 s.", "r²SCAN+rVV10 single point with band energies, 3 runs (40 atoms, 32 k-points): from 8 s (bands at 45 k-points) to 20 s (bands at 130 k-points) on 16 vCPUs (AMD EPYC), summing to 37 s.", "Together these used 37 vCPU-minutes."]}}